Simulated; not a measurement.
{"formula": "C6H6Br2O3", "space_group": "C2/c", "property": "orbital make-up of the electronic states", "method": {"name": "r²SCAN+rVV10, with Löwdin's projections of the states", "program": "our DFT code", "known_error": "In our tests on 61 crystals, our DFT code and VASP agreed within 0.05 eV on a centre and 1 point on a share nine times in ten, but another choice of orbitals often changes a share by 10 to 60% of itself, and typically moves a centre by 0.1 eV, or by 0.3 for an early metal's d and 0.7 for a metal's p."}, "notes": ["Our DFT code projects the states on free atoms' orbitals, made orthogonal by Löwdin's method, and our own script averages over energy, so counts and shares are approximate.", "A shell's centre is the mean energy of the middle 80% of its filled states, over all its element's atoms, and its marks are the means around their 10% and 90% points. Its count includes its share of the bonds, so a formally empty shell has one too.", "Energies are from the valence-band top, and states are counted down to −12 eV. A shell may have gaps between its marks, so its centre is a mean and needn't be a level. Weight in a distant band can pull a mark far out, and the centre too.", "The shares of the highest filled and the lowest empty state are means over any states that are degenerate with them. Those within 0.3 eV can differ, since a flatter band nearby can outweigh that state.", "The rest of the states lies in shells that aren't named, such as most elements' outer s, or in no orbital, as between the atoms.", "These states are calculated without spin–orbit coupling, which would split Br 4p.", "The remaining notes are on the crystal's structure and ground state.", "In a crystal of molecules, the gap in r²SCAN+rVV10 was typically 35 to 45% narrower than by G₀W₀ in our tests."], "caution": "Some of these results are doubtful; see the notes after them.", "structure": {"cell": {"a": 25.817, "b": 4.399, "c": 16.499, "beta": 119.81}, "sites": [["C", "8f", 0.0687, 0.1747, 0.4888], ["C", "8f", 0.0898, 0.2497, 0.4282], ["C", "8f", 0.0996, 0.0292, 0.0619], ["C", "8f", 0.1423, 0.1124, 0.4417], ["C", "8f", 0.1515, 0.1652, 0.0731], ["C", "8f", 0.1727, 0.0949, 0.0131], ["H", "8f", 0.0225, 0.5099, 0.3516], ["H", "8f", 0.028, 0.2777, 0.4798], ["H", "8f", 0.0688, 0.4166, 0.7489], ["H", "8f", 0.067, 0.4274, 0.1635], ["H", "8f", 0.0669, 0.09, 0.6419], ["H", "8f", 0.2135, 0.199, 0.0232], ["O", "8f", 0.0503, 0.4, 0.6812], ["O", "8f", 0.0612, 0.4502, 0.3577], ["O", "8f", 0.0801, 0.0959, 0.1227], ["Br", "8f", 0.1722, 0.2081, 0.3608], ["Br", "8f", 0.196, 0.4321, 0.1741]], "relaxed_in": "r²SCAN+rVV10", "starting_structure": "a measured one from the Crystallography Open Database"}, "values": {"filled_shells": {"C 2p": {"electrons_per_atom": 2.6, "centre_eV": -5.57, "lower_mark_eV": -10.2, "upper_mark_eV": -1.0}, "H 1s": {"electrons_per_atom": 0.5, "centre_eV": -7.79, "lower_mark_eV": -10.8, "upper_mark_eV": -4.6}, "O 2p": {"electrons_per_atom": 4.8, "centre_eV": -5.77, "lower_mark_eV": -9.8, "upper_mark_eV": -2.7}, "Br 4p": {"electrons_per_atom": 5.0, "centre_eV": -2.88, "lower_mark_eV": -6.0, "upper_mark_eV": -1.3}}, "shares_within_0.3_eV_of_the_valence_band_top_percent": {"C 2p": 58, "Br 4p": 24, "O 2p": 16, "the rest": 2}, "shares_within_0.3_eV_of_the_conduction_band_bottom_percent": {"C 2p": 83, "Br 4p": 3, "O 2p": 2, "H 1s": 1, "the rest": 10}, "shares_of_the_highest_filled_state_percent": {"C 2p": 59, "Br 4p": 24, "O 2p": 16, "the rest": 2}, "shares_of_the_lowest_empty_state_percent": {"C 2p": 84, "Br 4p": 3, "O 2p": 2, "H 1s": 1, "the rest": 10}}, "ground_state": {"method": "r²SCAN+rVV10", "program": "our DFT code", "energy_above_hull_meV_per_atom": 215, "magnetic_order": "none"}, "notes_on_the_results": {"notes": ["What a shell has below the lowest energy that is counted, as in the 2s bands of N, O and F, is left out, so its count can be short. That limit may run through a band here, so the marks and centres of C 2p and H 1s may depend on it.", "The remaining notes are on the crystal's structure and ground state.", "Its volume ends 7% smaller than in the measured structure from which it began. The calculation leaves out thermal and zero-point expansion."]}, "run_times": {"this_property": ["Our DFT code, r²SCAN+rVV10 single point with density of states (68 atoms, 6×6×6 k-mesh, 13×13×13 k-mesh for the density of states): 21 min on 16 vCPUs (Intel Xeon)."]}}